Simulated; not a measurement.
{"formula": "Mg5Ag2Ga5", "space_group": "C2/m", "property": "plasma frequency and Fermi velocity", "method": {"name": "r²SCAN", "program": "The DFT code and BoltzTraP2 26.3.1", "known_error": "In our tests on 28 metals, its plasma frequencies missed the measured ones by 13% in the median and were mostly too high, most of all in the magnets Fe and FeSn, at 1.7 and 2.6 times the measured."}, "notes": ["BoltzTraP2 interpolated the bands from 5522 irreducible k-points. The sums over the Fermi surface are at 300 K, without spin–orbit coupling. The plasma frequency is Drude's, unscreened. All electrons are taken to have one mean free path λ, which isn't calculated. Correlations that make electrons heavier are left out."], "values": {"plasma_frequency_eV": 6.15, "rms_fermi_velocity_1e5_m_per_s": 9.57, "resistivity_times_mean_free_path_1e-16_ohm_m2": 13.2, "lowest_plasma_frequency_eV": 5.59, "highest_plasma_frequency_eV": 6.69, "resistivity_times_mean_free_path_along_best_axis_1e-16_ohm_m2": 11.4, "resistivity_times_mean_free_path_along_worst_axis_1e-16_ohm_m2": 15.4}, "structure": {"cell": {"a": 14.362, "b": 4.384, "c": 9.432, "beta": 130.05}, "sites": [["Mg", "2a", 0, 0, 0], ["Mg", "4i", 0.095, 0, 0.4023], ["Mg", "4i", 0.1831, 0, 0.828], ["Ag", "4i", 0.3493, 0, 0.7541], ["Ga", "2d", 0, 0.5, 0.5], ["Ga", "4i", 0.274, 0, 0.3432], ["Ga", "4i", 0.432, 0, 0.1455]], "relaxed_in": "r²SCAN", "starting_structure": "a calculated one from the Alexandria database"}, "ground_state": {"method": "r²SCAN", "program": "dft", "energy_above_hull_meV_per_atom": 63, "magnetic_order": "none"}, "notes_on_the_results": {"notes": ["The plasma frequency is 6.69 eV at 10° from the normal to the ab plane, 6.13 along b and 5.59 at 10° from a, with a root mean square of 6.15. On their own k-mesh, these sums have 0.30 states per eV and atom at the Fermi level.", "The resistivity times λ is 11.4 × 10⁻¹⁶ Ω m² at 6° from the normal to the ab plane, 13.3 along b and 15.4 at 6° from a, with a harmonic mean of 13.2."]}, "run_times": {"this_property": ["r²SCAN single point with band energies, 13 runs (12 atoms, 225 k-points): from 10 s (bands at 104 k-points) to 53 s (bands at 1,380 k-points) on 16 vCPUs, summing to 6.6 min.", "BoltzTraP2, band interpolation and Boltzmann transport, 4 runs (12 atoms, 8 bands): from 10 s (104 irreducible k-points) to 26 s (1,876 irreducible k-points) on 4 vCPUs (Intel Xeon), summing to 67 s.", "BoltzTraP2, band interpolation and Boltzmann transport (12 atoms, 8 bands, 5,522 irreducible k-points): 83 s on 32 vCPUs (AMD EPYC).", "Together these used 2.6 vCPU-hours."]}}